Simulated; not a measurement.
{"formula": "GdVO3", "space_group": "Pnma", "property": "vacancy", "of": {"defect": "Gd vacancy", "charge": 0}, "method": {"name": "r²SCAN+U (U = 1 eV on V) supercell, relaxed in a fixed cell", "program": "dft"}, "notes": ["It is in a ferrimagnetic supercell of 80 atoms that repeats every 10.7 Å.", "In the compound the chemical potential of Gd is at most its element's, and wherever it is lower, the vacancy costs less by as much.", "Only the neutral defect was calculated, though in a crystal with a gap a charged one may cost less.", "The remaining notes are on the crystal's structure and ground state.", "In our tests on oxides, the gap in r²SCAN with a U missed measured ones by 0.5 eV on average, and was about as often too wide as too narrow.", "r²SCAN+U can choose the wrong magnetic order, or give one to a crystal that really has none."], "values": {"formation_energy_with_its_atom_put_in_its_element_eV": 6.81, "element_as": "ferromagnetic hcp Gd (space group P6_3/mmc)", "change_of_net_moment_muB": -4.0}, "structure": {"cell": {"a": 5.701, "b": 7.59, "c": 5.331}, "sites": [["Gd", "4c", 0.0675, 0.25, 0.4822], ["V", "4a", 0, 0, 0], ["O", "4c", 0.4626, 0.25, 0.6054], ["O", "8d", 0.1918, 0.5531, 0.6988]], "relaxed_in": "r²SCAN+U (U = 1 eV on V)", "starting_structure": "a calculated one from the Materials Project"}, "ground_state": {"method": "r²SCAN+U", "program": "dft", "energy_above_hull_meV_per_atom": 0, "magnetic_order": "ferrimagnetic"}, "notes_on_the_results": {"notes": ["Relaxing moves the nearest atoms: 8 O by 0.07 to 0.19 Å outwards.", "The crystal's gap in r²SCAN+U is 0.88 eV, and the vacancy leaves 2.0 empty states in it, about 0.6 eV above the valence band. Further empty levels lie down to about 0.1 eV under the conduction band.", "If Gd's charge in the crystal is +3, as was assumed, its vacancy leaves three holes. A U can hold them on single atoms, so relaxations were started with them on chosen atoms, and with none chosen. In the lowest, they go mainly to 2 V at 3.2 Å and 1 V at 3.4 Å from the empty site. The moment within those atoms' spheres is 0.9 μB, against 1.5 in the crystal. Of the three starts, one ended in that state. The start on 1 V at 3.1 Å, 1 V at 3.2 Å and 1 V at 6.2 Å ended with them on 1 V at 3.1 Å and 2 V at 3.2 Å, 0.09 eV higher. The start with none chosen ended with them on 2 V at 3.2 Å and 2 V at 3.4 Å, 0.08 eV higher. No start put a lone hole on a single anion. Other placements may be lower.", "A learned potential (PET-OMat) gave DFT its first guess, and found no other low minimum by pushing the atoms around this vacancy. Two further starting structures for DFT had a new bond between two of the vacancy's anions. Those gave no clearly lower form. Also relaxed: the same site from a starting structure with bonded anions, 0.07 eV higher (its largest move is O's 0.23 Å); the same site from a starting structure with bonded anions, 0.10 eV higher (its largest move is O's 0.27 Å)."]}, "run_times": {"this_property": ["The learned potential PET-OMat, relaxations of a supercell with a vacancy (79 atoms, 1 defect position): 69 s on 16 vCPUs (AMD EPYC).", "r²SCAN+U relaxation in a fixed cell, 11 runs (16 k-points, spin-polarised): from 9.5 min (80 atoms, 5 steps) to 36 min (79 atoms, 28 steps) on 16 vCPUs (AMD EPYC), summing to 3.2 h.", "r²SCAN+U single point (20 atoms, 64 k-points, spin-polarised): 32 s on 4 vCPUs (AMD EPYC).", "r²SCAN+U single point, 4 runs (spin-polarised): from 22 s (20 atoms, 192 k-points) to 7.1 min (79 atoms, 48 k-points) on 16 vCPUs (AMD EPYC), summing to 21 min.", "Together these used 58 vCPU-hours.", "Its runs, timed or not, include those on the perfect crystal, but not any shared ones behind its element's energy."]}}